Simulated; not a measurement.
{"step": "TaHBr4* + H* → TaBr4* + H2*", "face": "Al₃Ta(110)", "about": "Part of a network of reactions for the thermal atomic layer deposition of Al3Ta on itself. The slab was cut from the crystal at rev-vdW-DF2's lattice (a = 3.846, c = 8.550 Å), and is 8.1 Å thick, with its lowest 57% of atoms held and Al outermost. In rev-vdW-DF2 it had the lowest surface energy of 23 endings of 9 low-index faces that aren't polar, each in its smallest cell, at chemical potentials midway between those of the film's equilibria with its two neighbouring solids. In rev-vdW-DF2's tests of this slab with Cl, CO and an adatom, a finer k-mesh than the energies' moved an energy of adsorption by up to 0.01 eV (0.7%), a wider cell (where the site was the same) by 0.01 eV (0.6%), and more held layers by 0.04 eV (2.3%), where the percentages are of those energies' mean size.", "method": "Plane-wave PAW DFT in our DFT code. rev-vdW-DF2 made the structures and vibrations, from starts that learned potentials proposed, and r²SCAN+rVV10, optB88-vdW and RPBE are single points on those structures. optB88-vdW is close kin to rev-vdW-DF2, so their agreement shows little, and RPBE has no dispersion, so it binds large fragments too weakly. A star marks what is adsorbed. Each fragment is alone in its cell on a clean face, where a film that grows is crowded and rough. Energies are electronic, with no zero-point energy unless they say so. The slab is Al66Ta18, with its lowest 48 atoms held, in a cell of 1.40 nm² by 25 Å, with a dipole correction. Its k-mesh is 2×2 shifted for structures and 3×3 for energies, which are extrapolated from a Gaussian smearing of 0.2 eV. Each energy had a search for lower electronic states. rev-vdW-DF2's also tested for a magnet, and the other methods have spin only where it found one. Wavenumbers are with the slab held still, so by the reduced mass the stretch of a bond to one of its atoms is too low, by up to about half where that atom is much the lighter. Reactants and products are each at their lowest found, and apart, from runs that aren't among those timed here. For a metal complex that any cycle doses, a whole silane, H2, O2, O3 and N2O, that is only among the forms in which it lands from the gas. Atoms count as bonded within 1.22 times the sum of their covalent radii plus 0.1 Å, and hollows of different stacking aren't told apart.", "search": "The learned potential PET-MAD began 18 scans and 40 guesses with the bonds half made, and refined the lowest, which it also tried at 24 other places. Another learned potential climbed from 32 copies of the lowest tops. DFT tried 3 of the lowest paths, and a lower one may exist. Moves between sites and conformers are taken to be faster than the step. One calculator jumped between all these structures, which is the likely cause of any warning on its trajectory's energy.", "known_errors": ["Against 15 barriers of small molecules on Ru, Rh, Ir and NiAl, derived from measurements (three are those of functionals that match molecular beams, one of them RPBE), the mean absolute error was 0.41 eV (46% of the mean size) in rev-vdW-DF2, 0.50 (55%) in r²SCAN+rVV10, 0.35 (39%) in optB88-vdW and 0.16 (18%) in RPBE. On average rev-vdW-DF2 put the 7 from the gas 0.56 eV (77%) too low, the 5 splittings on the surface 0.29 eV (31%) too low and the 3 recombinations 0.28 eV (22%) too high. In rev-vdW-DF2, 29 differences between them of over 0.2 eV (0.87 on average) were 58% off, and 86% had the right sign. So rev-vdW-DF2 missed our pass mark (0.2 eV and 25%, with differences under 50% off and 85% right in sign). RPBE met it. Trends between faces are barely tested. No measured case had a halogen, a precursor or a large ligand, or was on Mo or a silicide.", "In all 26 whole reactions that were checked against tabulated enthalpies (of metal halides, carbonyls and RuO₄), all four methods put the way from the gaseous precursor to the film too far uphill, by a mean 1.6 to 1.9 eV a molecule (47% to 57% of the mean size). Their spread doesn't show this error, and how it's shared among the steps is unknown.", "A random 162 steps were searched again on PET-MAD alone, about three times as hard and from another seed. In rev-vdW-DF2 its top was over 0.1 eV lower (about 14% of a typical barrier) in 24, and that much higher in 11. Only 10 of the lower ones were converged saddles that lead to the products, and those were at most 0.5 eV lower.", "As a test of the program alone, VASP made r²SCAN+rVV10 single points on the same structures for 1099 steps of smaller fragments without spin. Its barriers differed from our DFT code's by a mean 0.004 eV (0.6% of their mean size), and by at most 0.03."], "outcome": "The top is a saddle that was converged on DFT's forces, with a negative curvature along its mode. DFT relaxations from its two sides gave the structures before and after it. Those could stop at 0.05 eV/Å, so either may be a shelf and no true minimum.", "top_above_the_reactants_eV": {"rev-vdW-DF2": 1.17, "r²SCAN+rVV10": 1.29, "optB88-vdW": 1.23, "RPBE": 1.21, "range": "0.12 eV, 10% of their mean size (0.12 eV without RPBE)"}, "reaction_energy_eV": {"rev-vdW-DF2": -0.16, "r²SCAN+rVV10": -0.11, "optB88-vdW": -0.14, "RPBE": -0.21, "range": "0.10 eV, 65% of their mean size (0.05 eV without RPBE)", "signs": "agree"}, "rates": {"about": "By transition-state theory, at kT/h over the highest in free energy of the top and the two sides, with no tunnelling, diffusion or count of equivalent paths. Where two fragments meet, a constant is per site, and is to be multiplied by both coverages. The adsorbate's atoms vibrate harmonically on a rigid slab, with imaginary modes and those under 50 cm⁻¹ raised to that, which understates the entropy of what is loosely bound.", "°C": [200, 300, 400], "forward": {"rev-vdW-DF2_zero_point_change_to_the_top_eV": -0.09, "rev-vdW-DF2_prefactor_over_the_top_at_300_°C_per_s": "1.5e+13", "log10_rate_constant_per_s": {"rev-vdW-DF2": [1.6, 3.7, 5.1], "r²SCAN+rVV10": [0.3, 2.6, 4.2], "optB88-vdW": [1.0, 3.2, 4.7], "RPBE": [1.1, 3.3, 4.8], "range": [1.3, 1.1, 0.9], "range_without_RPBE": [1.3, 1.1, 0.9]}}, "backward": {"rev-vdW-DF2_zero_point_change_to_the_top_eV": -0.03, "rev-vdW-DF2_prefactor_over_the_top_at_300_°C_per_s": "4.0e+10", "log10_rate_constant_per_s": {"rev-vdW-DF2": [-3.2, -0.9, 0.7], "r²SCAN+rVV10": [-4.0, -1.6, 0.1], "optB88-vdW": [-3.5, -1.2, 0.4], "RPBE": [-4.1, -1.7, 0.0], "range": [0.9, 0.8, 0.7], "range_without_RPBE": [0.8, 0.7, 0.6]}}}, "in_rev-vdW-DF2": {"apart": {"TaHBr4*": "Ta to 4 Al and 1 Ta; Br to 2 Al; Br to 1 Al (×2); H to 1 Al", "H*": "H to 2 Al", "TaBr4*": "Ta to 4 Al and 1 Ta; Br to 1 Al (×4)", "H2*": "no bond to the slab"}, "along_the_path": {"before": {"eV_against_the_top_on_the_structures_mesh": -1.04, "parting_Ta1–H6_Å": 1.83, "forming_H6–H7_Å": 2.7, "bonded": "Ta to 4 Al and 1 Ta; Br to 2 Al; Br to 1 Al (×2); H to 1 Al (×2)"}, "top": {"eV_against_the_top_on_the_structures_mesh": 0.0, "parting_Ta1–H6_Å": 2.42, "forming_H6–H7_Å": 1.05, "bonded": "Ta to 5 Al and 1 Ta; Br to 1 Al (×2); Br to 2 Al; H to 1 Al (×2)"}, "after": {"eV_against_the_top_on_the_structures_mesh": -1.34, "parting_Ta1–H6_Å": 6.64, "forming_H6–H7_Å": 0.75, "bonded": "Ta to 4 Al and 1 Ta; Br to 1 Al (×4)"}}, "at_the_top": {"bonds_to_the_slab_Å": {"Ta1–Al(s)": [2.65, 2.95, 2.98, 3.3, 3.41], "Ta1–Ta(s)": [2.81], "Br2–Al(s)": [2.48], "Br3–Al(s)": [2.49], "Br4–Al(s)": [2.65, 2.76], "H6–Al(s)": [2.01], "H7–Al(s)": [1.75]}, "own_bonds_Å": {"Ta1–Br2": 2.75, "Ta1–Br3": 2.86, "Ta1–Br4": 2.81, "Ta1–Br5": 2.58}, "bader_charge_e": -2.37, "bader_charges_e": {"Ta1": 0.84, "Br2": -0.68, "Br3": -0.7, "Br4": -0.69, "Br5": -0.52, "H6": -0.19, "H7": -0.45}, "work_function_eV": {"clean": 4.01, "with_it": 5.01}, "d_band_centre_of_the_bonded_atoms_when_clean_eV": 0.47, "largest_move_of_a_slab_atom_Å": 0.24, "wavenumbers_cm-1": "1134i 29 33 39 55 72 79 84 95 107 111 129 137 153 160 191 464 686 873 1025 1424", "structure_Å": "Ta1 0.00 0.00 1.49; Br2 -2.39 -1.02 2.36; Br3 -1.30 2.29 2.59; Br4 2.25 1.53 2.20; Br5 0.66 -0.99 3.78; H6 2.08 -1.25 1.49; H7 3.04 -1.52 1.78; Ta(s) -0.52 0.25 -1.27; Al(s) 2.21 0.13 -1.11; Al(s) -1.92 2.34 0.17; Al(s) 0.86 -2.12 0.15; Al(s) 0.85 2.40 -0.01; Al(s) -1.84 -1.90 0.10; Al(s) 3.59 2.31 0.04; Al(s) 3.60 -1.93 0.18"}}, "run_times": ["a search for a fragment's poses with the learned potential PET-MAD (90 atoms): 534 s on 16 vCPUs (AMD EPYC).", "a search for a step's saddles with the learned potential PET-MAD (91 atoms): 1,121 s on 16 vCPUs (AMD EPYC).", "rev-vdW-DF2 search for a saddle and its ends in our DFT code, with the learned potential PET-MAD choosing the steps, 2 runs (91 atoms): 772 to 1,522 s each on 16 vCPUs (AMD EPYC, Intel Xeon).", "rev-vdW-DF2 relaxation of a slab in our DFT code (84 atoms): 35 s on 16 vCPUs (AMD EPYC).", "rev-vdW-DF2 single point on a slab in our DFT code, with a search for lower electronic states, 3 runs (84 to 91 atoms): 18 to 246 s each on 16 vCPUs (AMD EPYC).", "r²SCAN+rVV10 single point on a slab in our DFT code, with a search for lower electronic states, 2 runs (84 to 91 atoms): 126 to 127 s each on 16 vCPUs (AMD EPYC).", "optB88-vdW single point on a slab in our DFT code, with a search for lower electronic states, 2 runs (84 to 91 atoms): 29 to 55 s each on 16 vCPUs (AMD EPYC).", "RPBE single point on a slab in our DFT code, with a search for lower electronic states, 2 runs (84 to 91 atoms): 28 to 38 s each on 16 vCPUs (AMD EPYC).", "searches for saddles and their ends with a learned potential, and not DFT (91 atoms): 8 s on one shared H100.", "rev-vdW-DF2 force constants of an adsorbate by finite differences in our DFT code, 2 runs (91 atoms): 413 to 513 s each on 16 vCPUs (Intel Xeon)."]}